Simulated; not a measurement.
{"formula": "CsTlPdBr4", "space_group": "Pmmm", "property": "Bader charges", "method": {"name": "r²SCAN+rVV10, with Bader's analysis of the density", "program": "our DFT code", "known_error": "In our tests on over 100 crystals, our DFT code's and VASP's mean charges of an element differed by 0.01 e in the median, and by about 0.3 e at most, in perchlorates, where our DFT code's match a calculation with all the electrons."}, "notes": ["A Bader charge is not an oxidation state: in a salt it's usually smaller, and in an alloy it also counts how the atoms share the space.", "Our own script averages the atoms' charges, and gives any maximum of the density on a bond between two like atoms of a non-metal or metalloid to those atoms.", "The values leave out spin–orbit coupling.", "The remaining notes are on the crystal's structure and ground state.", "In our tests on compounds of Rh, Ir, Pd, Pt or Au with oxygen or a halogen, the gap in r²SCAN+rVV10 was typically 30 to 50% narrower than HSE06's, which may itself be too wide."], "values": {"mean_charges_e": {"Cs": 0.84, "Tl": 0.71, "Pd": 0.45, "Br": -0.5}, "mean_basin_volumes_Å3": {"Cs": 37.0, "Tl": 31.7, "Pd": 23.9, "Br": 36.4}}, "structure": {"cell": {"a": 4.473, "b": 7.353, "c": 7.883}, "sites": [["Cs", "1a", 0, 0, 0], ["Tl", "1g", 0, 0.5, 0.5], ["Pd", "1d", 0.5, 0, 0.5], ["Br", "4v", 0.5, 0.2386, 0.282]], "relaxed_in": "r²SCAN+rVV10", "starting_structure": "a calculated one from the Open Quantum Materials Database"}, "ground_state": {"method": "r²SCAN+rVV10", "program": "our DFT code", "energy_above_hull_meV_per_atom": 36, "magnetic_order": "none"}, "notes_on_the_results": {"notes": ["The basins leave out 8% of the cell, where the density is under 0.001 electrons per bohr³."]}, "run_times": {"this_property": ["Our DFT code, r²SCAN+rVV10 single point with Bader charges (7 atoms, 160 k-points): 26 s on 4 vCPUs (Intel Xeon)."]}}